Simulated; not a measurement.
{"formula": "Na2ZnRh2O6", "space_group": "C2/m", "property": "orbital make-up of the electronic states", "method": {"name": "r²SCAN, with Löwdin's projections of the states", "program": "our DFT code", "known_error": "In our tests on 61 crystals, our DFT code and VASP agreed within 0.05 eV on a centre and 1 point on a share nine times in ten, but another choice of orbitals often changes a share by 10 to 60% of itself, and typically moves a centre by 0.1 eV, or by 0.3 for an early metal's d and 0.7 for a metal's p."}, "notes": ["Our DFT code projects the states on free atoms' orbitals, made orthogonal by Löwdin's method, and our own script averages over energy, so counts and shares are approximate.", "A shell's centre is the mean energy of the middle 80% of its filled states, over all its element's atoms, and its marks are the means around their 10% and 90% points. Its count includes its share of the bonds, so a formally empty shell has one too.", "What a shell has below the lowest energy that is counted, as in the 2s bands of N, O and F, is left out, so its count can be short.", "In our tests against measurement (in arXiv:1505.05245 and arXiv:2007.11150), r²SCAN put the d states of Zn and Cd 1.6 to 3.2 eV too high.", "Energies are from the valence-band top, and states are counted down to −12 eV, or −17 for Zn 3d. A shell may have gaps between its marks, so its centre is a mean and needn't be a level. Weight in a distant band can pull a mark far out, and the centre too.", "The shares of the highest filled and the lowest empty state are means over any states that are degenerate with them. Those within 0.3 eV can differ, since a flatter band nearby can outweigh that state.", "The rest of the states lies in shells that aren't named, such as most elements' outer s, or in no orbital, as between the atoms. Most metals' empty p shells aren't projected on, so their neighbours' counts and shares take in part of that weight.", "The remaining notes are on the crystal's structure and ground state.", "r²SCAN can choose the wrong magnetic order, or give one to a crystal that really has none."], "caution": "The crystal's structure or ground state is in some doubt; see the notes after the results.", "structure": {"cell": {"a": 5.284, "b": 9.147, "c": 5.621, "beta": 107.31}, "sites": [["Na", "4g", 0, 0.162, 0], ["Zn", "2c", 0, 0, 0.5], ["Rh", "4h", 0, 0.3322, 0.5], ["O", "4i", 0.267, 0, 0.3152], ["O", "8j", 0.232, 0.181, 0.6967]], "relaxed_in": "r²SCAN", "starting_structure": "a calculated one from the Alexandria database"}, "values": {"filled_shells": {"Zn 3d": {"electrons_per_atom": 9.9, "centre_eV": -5.32, "lower_mark_eV": -6.3, "upper_mark_eV": -3.1}, "Rh 4d": {"electrons_per_atom": 7.0, "centre_eV": -3.24, "lower_mark_eV": -6.4, "upper_mark_eV": -0.5}, "O 2p": {"electrons_per_atom": 5.0, "centre_eV": -3.7, "lower_mark_eV": -6.3, "upper_mark_eV": -1.1}}, "shares_within_0.3_eV_of_the_valence_band_top_percent": {"Rh 4d": 54, "O 2p": 42, "Zn 3d": 1, "the rest": 3}, "shares_within_0.3_eV_of_the_conduction_band_bottom_percent": {"Rh 4d": 58, "O 2p": 37, "Zn 3d": 2, "the rest": 3}, "shares_of_the_highest_filled_state_percent": {"Rh 4d": 49, "O 2p": 49, "the rest": 2}, "shares_of_the_lowest_empty_state_percent": {"Rh 4d": 61, "O 2p": 32, "Zn 3d": 3, "the rest": 4}, "other_spins_edge_below_the_valence_band_top_eV": 0.32, "other_spins_edge_above_the_conduction_band_bottom_eV": 1.93, "top_and_bottom_have_opposite_spins": false}, "ground_state": {"method": "r²SCAN", "program": "our DFT code", "energy_above_hull_meV_per_atom": 39, "magnetic_order": "ferromagnetic", "kind_of_order_is_decided_in_this_method": false}, "notes_on_the_results": {"notes": ["The remaining notes are on the crystal's structure and ground state.", "The magnetic order is undecided, since the lowest states are too close to rank with confidence.", "The gap depends on the order: in r²SCAN and on the same k-points, another state, with opposed spins and no net moment, has a gap that is 0.10 eV wider.", "Without a U, the gap in r²SCAN of a compound with moments on an open d shell can be several times too narrow.", "The ground state leaves out spin–orbit coupling, which is strong on Rh, and can change or remove the moments, and with them the order and any gap."]}, "run_times": {"this_property": ["Our DFT code, r²SCAN single point with density of states (11 atoms, 294 k-points, 1,859-point k-mesh for the density of states, spin-polarised): 67 s on 16 vCPUs (Intel Xeon)."]}}